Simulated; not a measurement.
{"formula": "Tl2SeO4", "space_group": "Pnma", "property": "elastic stiffness", "method": {"name": "r²SCAN, from the stresses under strains of about 1% with the atoms relaxed, at 0 K", "program": "dft", "known_error": "In our tests of r²SCAN on semiconductors and insulators without moments, the bulk modulus was typically 6% from the measured one (167 crystals), and the shear modulus 4%, mostly too high (57)."}, "notes": ["The constants are the independent ones, in Voigt's notation, with x along a and y in the plane of a and b.", "The first three moduli are a polycrystal's, as Hill's means of Reuss's and Voigt's bounds, and they give the sound speeds and the Debye temperature. The hydrostatic bulk modulus is a single crystal's, in the limit of zero pressure. The minimum conductivity is Cahill's estimate of what vibrations alone would carry in the same solid fully disordered, at high temperature, and isn't the crystal's.", "An elastically stable crystal can still have unstable vibrations.", "The values leave out spin–orbit coupling.", "The remaining notes are on the crystal's structure and ground state.", "The gap in r²SCAN is typically 20 to 30% too narrow, by our tests.", "With spin–orbit coupling a gap in r²SCAN is usually too narrow, so it needn't be nearer the real one than the gap without."], "caution": "The crystal's structure or ground state is in some doubt; see the notes after the results.", "structure": {"cell": {"a": 8.008, "b": 5.874, "c": 11.257}, "sites": [["Tl", "4c", 0.0153, 0.25, 0.2226], ["Tl", "4c", 0.3252, 0.25, 0.9186], ["Se", "4c", 0.2933, 0.25, 0.5712], ["O", "4c", 0.2537, 0.25, 0.4265], ["O", "4c", 0.4953, 0.25, 0.5982], ["O", "8d", 0.2077, 0.0176, 0.6277]], "relaxed_in": "r²SCAN", "starting_structure": "a measured one from the Crystallography Open Database"}, "values": {"bulk_modulus_GPa": 24.3, "shear_modulus_GPa": 7.3, "young_modulus_GPa": 19.9, "poisson_ratio": 0.36, "elastically_stable": true, "elastic_constants_GPa": {"C11": 36.8, "C12": 18.4, "C13": 15.7, "C22": 42.9, "C23": 24.9, "C33": 28.4, "C44": 6.0, "C55": 6.7, "C66": 9.1}, "density_g_per_cm3": 6.92, "hydrostatic_bulk_modulus_GPa": 23.5, "bulk_modulus_bounds_GPa": [23.5, 25.1], "shear_modulus_bounds_GPa": [6.9, 7.6], "universal_anisotropy_index": 0.57, "bulk_over_shear_modulus": 3.34, "young_moduli_along_x_y_z_GPa": [27.1, 20.3, 13.1], "linear_compressibilities_along_x_y_z_per_TPa": [15.5, 2.44, 24.5], "longitudinal_sound_speed_km_per_s": 2.22, "transverse_sound_speed_km_per_s": 1.03, "mean_sound_speed_km_per_s": 1.16, "debye_temperature_K": 129, "minimum_lattice_thermal_conductivity_W_per_m_K": 0.33}, "measured": ["Measured: density 6.875 g/cm³.", "Measured: density 6.875 g/cm³ (orthorhombic, 298 K)."], "ground_state": {"method": "r²SCAN", "program": "dft", "energy_above_hull_meV_per_atom": 0, "magnetic_order": "none"}, "notes_on_the_results": {"notes": ["The remaining notes are on the crystal's structure and ground state.", "The ground state's band edges weren't searched for again with spin–orbit coupling, so its gap with that may be too wide."]}, "run_times": {"this_property": ["r²SCAN relaxation in a fixed cell for the elastic constants, 7 runs (28 atoms, 36 k-points): from 14 s (1 step) to 62 s (7 steps) on 16 vCPUs, summing to 3.8 min."]}}